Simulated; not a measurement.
{"series": "Knocking Hf, kicked with all its shared ligands, off a rearranged form of amorphous HfO₂ with F, along the normal, after a modification (4 in the cell, or 3.3 per nm²)", "what_changes": "the modifier, and with it the site", "about": "These values are gathered from the members' own records, and the series may have further members that aren't given here. A pair of members is compared in the methods that have both. The methods disagree on it if two put it in opposite orders, each by more than any stated margin, and it's otherwise too close to tell if one is within that margin. Signs are counted likewise. A percentage is null where the mean size is within the margin. Agreement between methods doesn't show that they're right.", "quantities": [{"quantity": "the least kick that takes it off, in eV", "methods_and_checks": ["Molecular dynamics in r²SCAN in VASP, on few k-points, with each threshold found to within 3%. Where surfaces are compared, each has one site, chosen for its few bonds to the host, and beside a foreign atom if any is. It needn't be the easiest site. A group's atoms all get the same velocity, and the threshold for a recoil of just one of them could be quite different. A sample was searched again in other functionals. Three thresholds in r²SCAN were checked against electron-beam damage. A threshold's largest part is the energy to free an atom, which was checked by 24 elements' cohesive energies, without zero-point or spin–orbit terms. In r²SCAN those are a mean of 0.36 eV (6%) off, and the differences between elements 0.51 eV (25%), of which 94% have the right sign. The three thresholds meet the marks that were set beforehand, and those differences miss theirs, of 20%. Neither check has a surface of this sort, so it's unchecked."], "members": [{"member": "O replaced by 2 F: HfF₅ from atom 77, with 6 bonds to F, Hf and O", "note": "Its own record lists doubts.", "r²SCAN": 15.7}, {"member": "added HF: HfF₄(OH₂) from atom 63, with 4 bonds to F and Hf", "note": "Its own record lists doubts.", "r²SCAN": 10.1}]}, {"quantity": "the frozen removal energy, in eV", "methods_and_checks": ["In VASP, on few k-points. The energy to take the kicked atoms far away with every atom frozen, theirs and the slab's, as single points on the r²SCAN structure. The slab and the free atoms are each neutral, and each the lowest that a few starting spins led to. The other methods start from r²SCAN's electronic states, and only rVV10 has long-range dispersion. Nothing relaxes, so it's more than a desorption energy. It can't be measured."], "members": [{"member": "O replaced by 2 F: HfF₅ from atom 77, with 6 bonds to F, Hf and O", "note": "Its own record lists doubts.", "r²SCAN": 14.56, "r²SCAN+rVV10": 15.12, "PBEsol": 13.56, "RPBE": 11.24, "HSE06": 14.49}, {"member": "added HF: HfF₄(OH₂) from atom 63, with 4 bonds to F and Hf", "note": "Its own record lists doubts.", "r²SCAN": 8.56, "r²SCAN+rVV10": 9.03, "PBEsol": 8.02, "RPBE": 6.28, "HSE06": 8.16}], "agreement": {"margin": 0.1, "all methods": {"on_each_member's_sign": {"agree": 2, "disagree": 0}, "on_each_pair's_order": {"agree": 1, "disagree": 0}}, "r²SCAN+rVV10 against r²SCAN": {"on_each_member's_sign": {"agree": 2, "disagree": 0}, "on_each_pair's_order": {"agree": 1, "disagree": 0}, "mean_difference": 0.515, "mean_absolute_difference_as_percent_of_the_mean_size": 4.5, "mean_absolute_difference_in_changes_between_members_as_percent_of_their_mean_size": 1.5}, "PBEsol against r²SCAN": {"on_each_member's_sign": {"agree": 2, "disagree": 0}, "on_each_pair's_order": {"agree": 1, "disagree": 0}, "mean_difference": -0.77, "mean_absolute_difference_as_percent_of_the_mean_size": 6.7, "mean_absolute_difference_in_changes_between_members_as_percent_of_their_mean_size": 7.7}, "RPBE against r²SCAN": {"on_each_member's_sign": {"agree": 2, "disagree": 0}, "on_each_pair's_order": {"agree": 1, "disagree": 0}, "mean_difference": -2.8, "mean_absolute_difference_as_percent_of_the_mean_size": 24.2, "mean_absolute_difference_in_changes_between_members_as_percent_of_their_mean_size": 17.3}, "HSE06 against r²SCAN": {"on_each_member's_sign": {"agree": 2, "disagree": 0}, "on_each_pair's_order": {"agree": 1, "disagree": 0}, "mean_difference": -0.235, "mean_absolute_difference_as_percent_of_the_mean_size": 2.0, "mean_absolute_difference_in_changes_between_members_as_percent_of_their_mean_size": 5.5}}}]}